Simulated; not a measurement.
{"fragment": "SiH3SiH2SiH2", "formula": "Si3H7", "covered_by": "Si*, 18 in the cell, or 16.1 a nm²", "face": "CoSi₂(111)", "about": "Part of a network of reactions for the thermal atomic layer deposition of CoSi2 on itself. The slab was cut from the crystal at rev-vdW-DF2's lattice (a = 5.349 Å), and is 10.7 Å thick, with its lowest 50% of atoms held and Si outermost. In rev-vdW-DF2 it had the lowest surface energy of 18 endings of 9 low-index faces that aren't polar, each in its smallest cell, at chemical potentials midway between those of the film's equilibria with its two neighbouring solids. In rev-vdW-DF2's tests of this slab with Cl, CO and an adatom, a finer k-mesh than the energies' moved an energy of adsorption by up to 0.02 eV (1.6%), a wider cell (where the site was the same) by 0.01 eV (1.2%), and more held layers by 0.09 eV (7.5%), where the percentages are of those energies' mean size.", "method": "Plane-wave PAW DFT in our DFT code. rev-vdW-DF2 made the structures and vibrations, from starts that learned potentials proposed, and r²SCAN+rVV10, optB88-vdW and RPBE are single points on those structures. optB88-vdW is close kin to rev-vdW-DF2, so their agreement shows little. RPBE has no dispersion, so it binds large fragments too weakly, to the slab and to each other. A star marks what is adsorbed. Energies are electronic, with no zero-point energy unless they say so. PET-MAD ran with D3 dispersion. The slab is Co36Si72, with its lowest 54 atoms held, in a cell of 1.12 nm² by 30 Å, with a dipole correction. Its k-mesh is 2×2 shifted for structures and 3×3 shifted for energies, which are extrapolated from a Gaussian smearing of 0.2 eV. Each energy had a search for lower electronic states. rev-vdW-DF2's also tested for a magnet, and the other methods have spin only where it found one. In a bond or a structure the slab's atoms are marked (s) and the layer's (l), and z is from the slab's highest atom under the layer alone. Atoms count as bonded within 1.22 times the sum of their covalent radii plus 0.1 Å, and hollows of different stacking aren't told apart. Wavenumbers are with the slab held still, so by the reduced mass the stretch of a bond to one of its atoms is too low, by up to about half where that atom is much the lighter. The layer is held still too, so the stretch of a heavy atom's bond to one of its light atoms can be several times too low. The layer serves as the surface. Its atoms stay near their places in the lowest arrangement found in which all touch the slab, and none of the slab's moves by over about 1.8 Å. Each energy is taken against that layer alone. Whatever the equation names is added to the whole layer. Whether such a layer would form, or last at a process's temperature, isn't tested here.", "the_layer_alone_in_rev-vdW-DF2": {"copies_by_their_bonds": {"Si to 1 Si": 9, "Si to 1 Co and 3 Si": 9}, "contacts_of_bonding_length_between_copies": {"Si–Si": 27}}, "known_errors": ["Against 9 binding energies of H, O and small molecules on Ru, Rh and Ir, derived from measurements, the mean absolute error was 0.33 eV (29% of the mean size) in rev-vdW-DF2, 0.49 (43%) in r²SCAN+rVV10, 0.33 (29%) in optB88-vdW and 0.29 (25%) in RPBE. In rev-vdW-DF2, all of them were too strong. RPBE's error is mostly that of NH₃ and two alkanes, which it binds too weakly or not at all. In rev-vdW-DF2, 7 differences between them of over 0.2 eV (0.61 on average) were 25% off, and 100% had the right sign. So rev-vdW-DF2 missed our pass mark (0.2 eV and 25%, with differences under 50% off and 85% right in sign). Trends between faces are barely tested. No measured case had a halogen, a precursor or a large ligand, or was on Mo or a compound.", "That check is of clean faces. Among spectators only two values were checked, water's binding among O on Ru and CO's barrier to burning among O on Rh (with 0.44 of a layer, against the measured 0.5), and the mean absolute error was 0.18 eV (20% of the mean size) in rev-vdW-DF2, 0.33 (37%) in r²SCAN+rVV10, 0.18 (21%) in optB88-vdW and 0.27 (30%) in RPBE. These are too few for a pass.", "A lower arrangement may exist. A fragment that is no step's reactant has seldom had such a start.", "Of 161 random states and tops on covered faces, a search twice as long from another seed found one lower by over 0.1 eV for 29 (18%), by 1.12 eV at most, and only a higher one for 25. It found one for 1 of the 2 that had none.", "In 14 random cases with no spin in the narrower cells, VASP's r²SCAN+rVV10 gave the saddles' heights over their two ends within 0.008 eV of this program's on average (1.0% of their mean size), and 0.04 eV at worst."], "search": "The learned potential PET-MAD relaxed 112 starts, and then 64 changes to the lowest. Another learned potential relaxed the lowest again, with more starts. DFT relaxed 5 of the proposed structures.", "reaction": "3 SiH4(g) → SiH3SiH2SiH2* + 2.5 H2(g)", "its_energy_eV": {"covered": {"rev-vdW-DF2": -0.87, "r²SCAN+rVV10": -0.93, "optB88-vdW": -0.9, "RPBE": -0.01, "range": "0.92 eV, 136% of their mean size (0.06 eV without RPBE)", "signs": "too near zero to tell"}, "clean": {"rev-vdW-DF2": -1.04, "r²SCAN+rVV10": -1.11, "optB88-vdW": -0.97, "RPBE": -0.09}}, "rise_from_the_clean_face_eV": {"rev-vdW-DF2": 0.17, "r²SCAN+rVV10": 0.18, "optB88-vdW": 0.07, "RPBE": 0.07, "range": "0.11 eV, 90% of their mean size (0.11 eV without RPBE)", "signs": "agree"}, "in_rev-vdW-DF2": {"bonded": "Si to 1 Si", "bonded_on_the_clean_face": "Si to 1 Co and 2 Si", "bonds_to_the_slab_Å": {"Si1–Si(l)": [2.36]}, "own_bonds_Å": {"Si1–H2": 1.5, "Si1–H3": 1.5, "Si1–Si4": 2.36, "Si4–H5": 1.5, "Si4–H6": 1.5, "Si4–Si7": 2.35, "Si7–H8": 1.49, "Si7–H9": 1.5, "Si7–H10": 1.5}, "bader_charge_e": 0.11, "bader_charges_e": {"Si1": 1.32, "Si4": 1.3, "Si7": 1.97}, "work_function_eV": {"the_layer_alone": 5.13, "with_it": 4.88}, "wavenumbers_cm-1": "35 40 54 69 87 115 153 255 345 360 386 444 481 485 588 613 653 701 833 869 891 895 911 2106 2111 2119 2122 2126 2135 2148", "structure_Å": "Si1 0.00 0.00 4.94; H2 -1.11 0.90 5.39; H3 -0.35 -1.41 5.31; Si4 2.04 0.64 5.93; H5 2.57 1.85 5.23; H6 1.71 1.04 7.33; Si7 3.63 -1.10 6.00; H8 5.02 -0.55 5.85; H9 3.52 -1.77 7.33; H10 3.39 -2.13 4.94; Si(l) 0.01 0.08 2.57"}, "doubts": ["Some of these results are doubtful; see the notes after them."], "notes_on_the_results": {"doubts": ["SiH3SiH2SiH2* on the clean face has a pose 0.38 eV lower in rev-vdW-DF2 that counts as broken, though its Si–H distance is only 2.06 Å, so its energy depends on where a bond is taken to end.", "In rev-vdW-DF2 2 of 4 starts of SiH3SiH2SiH2* on the clean face didn't stay as they were. The lowest of those became SiH3SiHSiH2* + H*, 0.38 eV below the given state, which may be short-lived."]}, "run_times": ["a search for a fragment's layers with the learned potential PET-MAD (134 atoms): 4,875 s on 16 vCPUs (AMD EPYC).", "anneals by molecular dynamics, and relaxations with a learned potential, and not DFT (126 atoms): 145 s on one shared H100.", "relaxations with a learned potential, and not DFT, 2 runs (126 to 136 atoms): 2 to 24 s each on one shared H100.", "rev-vdW-DF2 relaxation of a slab in our DFT code, 8 runs (126 to 136 atoms): 55 to 697 s each on 16 vCPUs (AMD EPYC, Intel Xeon).", "rev-vdW-DF2 single point on a slab in our DFT code, with a search for lower electronic states, 4 runs (126 to 136 atoms): 33 to 820 s each on 16 vCPUs (AMD EPYC, Intel Xeon).", "a search for a fragment's poses with the learned potential PET-MAD (136 atoms): 1,055 s on 16 vCPUs (Intel Xeon).", "r²SCAN+rVV10 single point on a slab in our DFT code, with a search for lower electronic states, 2 runs (126 to 136 atoms): 220 to 303 s each on 16 vCPUs (AMD EPYC).", "optB88-vdW single point on a slab in our DFT code, with a search for lower electronic states, 2 runs (126 to 136 atoms): 64 to 83 s each on 16 vCPUs (AMD EPYC, Intel Xeon).", "RPBE single point on a slab in our DFT code, with a search for lower electronic states, 2 runs (126 to 136 atoms): 60 to 75 s each on 16 vCPUs (AMD EPYC).", "rev-vdW-DF2 force constants of an adsorbate by finite differences in our DFT code, 2 runs (136 atoms): 482 to 484 s each on 16 vCPUs (AMD EPYC)."]}